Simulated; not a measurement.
{"material": "amorphous Zn₅₇In₂₄Hf₁₄Al₅ oxide", "family": "amorphous oxide semiconductors", "design": {"base": "Zn", "second": "In", "second_percent": 24, "third": "Hf", "third_percent": 14, "fourth": "Al", "fourth_percent": 5}, "nominal_atomic_percent": {"Al": 2.19, "Hf": 6.13, "In": 10.5, "O": 56.24, "Zn": 24.95}, "method": "One cell of this glass, which learned potentials quenched from the melt and DFT then relaxed. One cell's values scatter about the glass's. Springs kept the hot anions from pairing. So fast a quench leaves more disorder than a real glass has, and the composition may really crystallise or unmix. VASP then calculated the cells in r²SCAN+rVV10 at one k-point, without spin. A cell counts as relaxed if no force is over 0.15 eV/Å. A learned potential proposes how the ions follow a strain or a field, and directions in which it slides are pinned. That can leave one cell's modulus a fifth too high. The moduli are Voigt's averages, an upper bound. Neighbours are counted within 1.32 times the cation's usual distance to its three nearest anions, and their means are over the cations. The mean bond length averages each kind of bond's median. The formation energy is from the elements' crystals and molecules, whose runs had their own cutoff and k-meshes, with no correction. The electrons' responses are plain r²SCAN's. ε∞ is from our DFT code, by perturbation theory on a 3×3×3 mesh, with the cells as VASP had relaxed them. The ions' part of κ is VASP's, with Born charges from a finite field at one k-point. The spectrum is VASP's, of independent electrons on a 3×3×3 mesh, with the empty bands raised by HSE06's shift. Tauc's line is fitted where α is 30,000 to 200,000 per cm, and no gap is given where it ends well below the cells' lowest transitions. The index is at 633 nm, from our DFT code's ε∞, with that spectrum's dispersion.", "check_against_measurements": {"summary": "Against measurements on dense films and bulk glasses of oxides and oxynitrides, this method's mean error, and its root-mean-square error in a change, were: density 1% low and 5% (45 cases); Young's modulus 18% low and 21% (29 cases); index 1% high and 3% (34 cases); dielectric constant κ 3% low and 37% (76 cases); Tauc gap 13% low and 23% (31 cases, and 1 with no value). Over amorphous materials of all sorts, they were 1% high and 2% for 50 bond lengths, and 1% high and 13% for 53 coordination numbers. No formation energy or thermal conductivity was compared. Those cases had ε∞ from VASP's finite field at one k-point, so the index and κ with our DFT code's ε∞ haven't been compared with measurements.", "properties": {"density": {"bar": "met", "least_change_taken_as_resolved": "12%"}, "Young's modulus": {"bar": "missed, with an error in a change of 21% (23% among films), against a bar of 11% and 64% for predicting no change", "least_change_taken_as_resolved": "26%"}, "refractive index": {"bar": "missed, with an error in a change of 4.1% among films, against a bar of 3.5% and 19% for predicting no change", "least_change_taken_as_resolved": "7%"}, "dielectric constant κ": {"bar": "missed, with an error in a change of 37% (45% among films), against a bar of 15% and 90% for predicting no change", "least_change_taken_as_resolved": "57%"}, "mean bond length": {"bar": "missed, with an error in a change of 2.7% among films, against a bar of 2% and 22% for predicting no change", "least_change_taken_as_resolved": "4%"}, "mean coordination number": {"bar": "missed, with an error in a change of 13% (15% among films), against a bar of 10% and 69% for predicting no change", "least_change_taken_as_resolved": "17%"}}}, "atoms_in_the_cell": {"Al": 2, "Hf": 6, "In": 10, "O": 54, "Zn": 24}, "density_g_per_cm3": 6.567, "youngs_modulus_gpa": 99.863, "mean_coordination": 4.881, "mean_bond_length_angstrom": 2.043, "formation_energy_ev_per_atom": -2.088, "static_dielectric_constant": 14.886, "refractive_index": 2.086, "bulk_modulus_gpa": 117.468, "shear_modulus_gpa": 36.76, "electronic_dielectric_constant": 4.175, "hse06_gap_between_levels_at_gamma_ev": 2.963, "failures": [], "structure_from_the_learned_potential": {"cubic_cell_side_angstrom": 10.626, "positions_angstrom": {"Al": [[10.014, 6.611, 1.763], [10.357, 3.124, 0.557]], "Hf": [[2.39, 5.728, 1.355], [0.094, 5.347, 9.509], [8.076, 1.592, 4.91], [9.849, 9.364, 4.042], [4.976, 3.109, 7.144], [5.465, 10.284, 6.722]], "In": [[5.34, 6.724, 5.737], [2.322, 9.249, 6.491], [4.272, 1.001, 3.968], [2.763, 6.266, 7.44], [2.8, 4.26, 4.72], [10.448, 6.747, 6.318], [7.954, 4.281, 7.208], [1.813, 0.211, 1.368], [7.783, 6.521, 9.39], [2.85, 8.166, 9.93]], "O": [[3.62, 7.283, 1.254], [1.056, 6.779, 2.469], [7.108, 8.305, 10.074], [6.239, 5.68, 4.058], [3.524, 0.183, 5.696], [0.261, 4.756, 1.06], [6.488, 8.055, 2.36], [1.622, 8.068, 8.093], [9.163, 5.137, 5.71], [9.82, 10.424, 8.995], [3.364, 4.541, 2.729], [9.234, 0.012, 5.562], [6.244, 0.654, 5.089], [1.729, 6.344, 10.141], [7.686, 0.055, 0.618], [1.259, 9.393, 10.586], [2.568, 1.233, 10.167], [9.158, 2.443, 6.607], [0.423, 3.293, 9.583], [6.01, 3.943, 8.636], [4.429, 9.585, 10.43], [0.211, 1.67, 1.419], [6.497, 5.389, 0.311], [3.269, 7.452, 5.567], [6.075, 8.644, 5.477], [8.813, 7.825, 5.077], [6.902, 6.399, 7.251], [9.688, 6.888, 10.608], [7.094, 9.739, 7.761], [5.421, 2.202, 0.435], [8.764, 4.732, 9.046], [0.888, 5.397, 7.679], [8.596, 2.909, 0.751], [9.53, 2.651, 3.816], [5.232, 10.401, 2.622], [8.645, 5.643, 2.516], [8.31, 0.045, 3.285], [2.904, 1.614, 2.496], [5.202, 1.27, 7.974], [6.741, 3.18, 5.937], [0.732, 8.443, 5.253], [1.234, 0.326, 7.286], [4.17, 5.04, 6.368], [4.247, 6.763, 8.915], [0.773, 10.412, 3.22], [1.208, 5.521, 5.056], [6.909, 2.535, 3.129], [4.339, 2.838, 4.982], [1.42, 2.662, 5.036], [9.444, 8.266, 2.33], [9.361, 7.475, 7.994], [4.182, 9.155, 7.719], [3.035, 2.999, 7.657], [3.333, 4.241, 0.041]], "Zn": [[7.952, 10.148, 9.41], [6.617, 9.467, 3.796], [7.843, 8.192, 6.768], [10.474, 8.489, 9.26], [4.508, 0.856, 9.823], [8.172, 6.167, 4.354], [5.895, 3.794, 4.198], [9.884, 0.714, 7.247], [10.408, 3.676, 5.425], [2.283, 1.677, 6.473], [5.461, 8.464, 9.055], [4.856, 5.198, 9.849], [6.594, 6.162, 2.073], [3.863, 2.97, 1.445], [8.435, 3.718, 2.561], [4.882, 8.759, 1.523], [0.696, 1.726, 3.498], [2.346, 3.056, 9.43], [1.143, 0.292, 9.21], [1.842, 7.175, 4.183], [6.925, 3.46, 10.438], [6.378, 1.107, 1.718], [9.055, 0.924, 1.629], [7.92, 8.79, 1.25]]}}, "structure_relaxed_by_dft": {"cubic_cell_side_angstrom": 10.597, "positions_angstrom": {"Al": [[9.978, 6.623, 1.761], [10.349, 3.082, 0.544]], "Hf": [[2.377, 5.69, 1.345], [0.092, 5.304, 9.476], [8.05, 1.619, 4.893], [9.828, 9.355, 4.042], [4.97, 3.104, 7.109], [5.436, 10.255, 6.69]], "In": [[5.316, 6.713, 5.727], [2.302, 9.223, 6.473], [4.26, 1.009, 3.958], [2.754, 6.235, 7.446], [2.788, 4.256, 4.716], [10.415, 6.733, 6.305], [7.933, 4.272, 7.189], [1.834, 0.187, 1.381], [7.76, 6.497, 9.368], [2.843, 8.139, 9.905]], "O": [[3.599, 7.265, 1.255], [1.045, 6.758, 2.452], [7.088, 8.275, 10.056], [6.21, 5.679, 4.041], [3.507, 0.183, 5.681], [0.3, 4.708, 1.048], [6.47, 8.037, 2.364], [1.603, 8.037, 8.071], [9.12, 5.14, 5.695], [9.787, 10.399, 8.989], [3.369, 4.53, 2.728], [9.196, 0.023, 5.551], [6.221, 0.661, 5.073], [1.745, 6.297, 10.085], [7.656, 0.062, 0.62], [1.254, 9.359, 10.573], [2.57, 1.215, 10.155], [9.121, 2.447, 6.591], [0.426, 3.256, 9.533], [6.008, 3.93, 8.608], [4.418, 9.554, 10.396], [0.229, 1.636, 1.41], [6.487, 5.366, 0.318], [3.245, 7.418, 5.546], [6.045, 8.622, 5.456], [8.788, 7.822, 5.061], [6.877, 6.386, 7.24], [9.678, 6.855, 10.58], [7.06, 9.711, 7.748], [5.411, 2.2, 0.426], [8.734, 4.701, 9.038], [0.875, 5.362, 7.639], [8.591, 2.888, 0.745], [9.509, 2.653, 3.798], [5.2, 10.374, 2.615], [8.627, 5.642, 2.504], [8.285, 0.06, 3.277], [2.878, 1.627, 2.507], [5.193, 1.269, 7.945], [6.728, 3.175, 5.901], [0.724, 8.418, 5.242], [1.221, 0.321, 7.279], [4.165, 5.028, 6.357], [4.249, 6.745, 8.893], [0.814, 10.373, 3.242], [1.174, 5.493, 5.017], [6.89, 2.535, 3.115], [4.326, 2.836, 4.973], [1.416, 2.663, 5.028], [9.424, 8.273, 2.32], [9.332, 7.441, 7.986], [4.153, 9.119, 7.688], [3.029, 3.007, 7.626], [3.324, 4.222, 0.045]], "Zn": [[7.913, 10.127, 9.392], [6.607, 9.451, 3.781], [7.823, 8.182, 6.752], [10.443, 8.467, 9.25], [4.511, 0.849, 9.795], [8.139, 6.168, 4.335], [5.866, 3.798, 4.166], [9.844, 0.718, 7.24], [10.392, 3.707, 5.39], [2.265, 1.675, 6.464], [5.455, 8.439, 9.016], [4.851, 5.171, 9.82], [6.558, 6.149, 2.067], [3.866, 2.957, 1.446], [8.418, 3.723, 2.539], [4.859, 8.733, 1.53], [0.723, 1.734, 3.481], [2.355, 3.029, 9.407], [1.131, 0.294, 9.204], [1.838, 7.157, 4.153], [6.93, 3.441, 10.397], [6.362, 1.107, 1.719], [9.037, 0.919, 1.626], [7.892, 8.77, 1.242]]}}, "run_times": ["r²SCAN response to a field in our DFT code, 3 runs (96 atoms): 29 to 50 s each on one H100."]}